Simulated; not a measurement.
{"series": "Films of Mo(110) between two crystals of Cu(111)", "what_changes": "the film's thickness", "about": "These values are gathered from the members' own records, and the series may have further members that aren't given here. A pair of members is compared in the methods that have both. The methods disagree on it if two put it in opposite orders, each by more than any stated margin, and it's otherwise too close to tell if one is within that margin. Signs are counted likewise. A percentage is null where the mean size is within the margin. Agreement between methods doesn't show that they're right.", "quantities": [{"quantity": "the specific resistance at 300 K, in fΩ m²", "methods_and_checks": ["Landauer transmission at zero bias between perfect leads, by plane-wave DFT, with every method on one structure. The value is 1/G − (1/G₁ + 1/G₂)/2, where G₁ and G₂ are the ballistic conductances of the two leads alone. This method missed its lab check. On sharp joins of 27 pairs of elemental metals, the main method differed from the resistances measured in cold, mostly sputtered multilayers by a factor of 1.8 on average, with 16 too high, and several off by over threefold. A magnet counted by a quarter of the sum of its two spins' resistances. Without the 4 pairs that mix most in those samples the mean factor was 1.6. Where two pairs' measurements differ by over 75%, it ordered them rightly 83% of the time. Through a layer of h-BN it was many orders of magnitude under the one measurement, whose transferred sheet may not have been in clean contact. We found no usable measurement for a conducting liner, a residue or a compound's join."], "members": [{"member": "1 atomic plane of Mo(110)", "note": "10:8:10 cells of Cu:Mo:Cu, with their closest rows 6° apart and strains of up to 1.1%. Other forms, in r²SCAN: 0.6 (0.02 J/m² higher).", "r²SCAN": 0.566, "PBEsol": 0.572, "LAK": 0.561}, {"member": "2 atomic planes of Mo(110)", "note": "10:8:10 cells of Cu:Mo:Cu, with their closest rows 6° apart and strains of up to 1.1%. Other forms, in r²SCAN: 0.513 (0.02 J/m² higher).", "r²SCAN": 0.507, "PBEsol": 0.509, "LAK": 0.518}, {"member": "4 atomic planes of Mo(110)", "note": "10:8:10 cells of Cu:Mo:Cu, with their closest rows 6° apart and strains of up to 1.1%. Other forms, in r²SCAN: 1.48 (0.02 J/m² higher).", "r²SCAN": 1.44, "PBEsol": 1.34, "LAK": 1.55}, {"member": "7 atomic planes of Mo(110)", "note": "10:8:10 cells of Cu:Mo:Cu, with their closest rows 6° apart and strains of up to 1.1%. Other forms, in r²SCAN: 2.02 (0.04 J/m² higher).", "r²SCAN": 2.03, "PBEsol": 1.96, "LAK": 2.18}], "agreement": {"margin": 0.02, "all methods": {"on_each_member's_sign": {"agree": 4, "disagree": 0}, "on_each_pair's_order": {"agree": 6, "disagree": 0}}, "PBEsol against r²SCAN": {"on_each_member's_sign": {"agree": 4, "disagree": 0}, "on_each_pair's_order": {"agree": 6, "disagree": 0}, "mean_difference": -0.0405, "mean_absolute_difference_as_percent_of_the_mean_size": 3.9, "mean_absolute_difference_in_changes_between_members_as_percent_of_their_mean_size": 7.2}, "LAK against r²SCAN": {"on_each_member's_sign": {"agree": 4, "disagree": 0}, "on_each_pair's_order": {"agree": 6, "disagree": 0}, "mean_difference": 0.0665, "mean_absolute_difference_as_percent_of_the_mean_size": 6.1, "mean_absolute_difference_in_changes_between_members_as_percent_of_their_mean_size": 10.4}}}, {"quantity": "the work of adhesion (the least, where several interfaces were parted), in J/m²", "methods_and_checks": ["Plane-wave DFT, at 0 K, with the other methods as single points. Works of adhesion missed our lab check, on 12 similar pairs, nearly all with Cu. Clean cells at 0 K differed from the measurements, most of which were made hot, by 99% of their size on average (10 too high)."], "members": [{"member": "1 atomic plane of Mo(110)", "note": "10:8:10 cells of Cu:Mo:Cu, with their closest rows 6° apart and strains of up to 1.1%.", "r²SCAN": 3.84, "PBEsol": 4.08, "RPBE": 3.08}, {"member": "2 atomic planes of Mo(110)", "note": "10:8:10 cells of Cu:Mo:Cu, with their closest rows 6° apart and strains of up to 1.1%.", "r²SCAN": 3.48, "PBEsol": 3.72, "RPBE": 2.69}, {"member": "4 atomic planes of Mo(110)", "note": "10:8:10 cells of Cu:Mo:Cu, with their closest rows 6° apart and strains of up to 1.1%.", "r²SCAN": 3.59, "PBEsol": 3.83, "RPBE": 2.86}, {"member": "7 atomic planes of Mo(110)", "note": "10:8:10 cells of Cu:Mo:Cu, with their closest rows 6° apart and strains of up to 1.1%.", "r²SCAN": 3.59, "PBEsol": 3.83, "RPBE": 2.84}], "agreement": {"margin": 0.05, "all methods": {"on_each_member's_sign": {"agree": 4, "disagree": 0}, "on_each_pair's_order": {"agree": 5, "disagree": 0, "too_close_to_tell": 1}}, "PBEsol against r²SCAN": {"on_each_member's_sign": {"agree": 4, "disagree": 0}, "on_each_pair's_order": {"agree": 5, "disagree": 0, "too_close_to_tell": 1}, "mean_difference": 0.24, "mean_absolute_difference_as_percent_of_the_mean_size": 6.6, "mean_absolute_difference_in_changes_between_members_as_percent_of_their_mean_size": 0.0}, "RPBE against r²SCAN": {"on_each_member's_sign": {"agree": 4, "disagree": 0}, "on_each_pair's_order": {"agree": 5, "disagree": 0, "too_close_to_tell": 1}, "mean_difference": -0.757, "mean_absolute_difference_as_percent_of_the_mean_size": 20.9, "mean_absolute_difference_in_changes_between_members_as_percent_of_their_mean_size": 17.6}}}]}